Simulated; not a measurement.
{"formula": "CdCoCl4", "space_group": "C2/m", "property": "Bader charges", "method": {"name": "r²SCAN+U+rVV10 (U = 2.3 eV on Co), with Bader's analysis of the density", "program": "our DFT code", "known_error": "In our tests on over 100 crystals, our DFT code's and VASP's mean charges of an element differed by 0.01 e in the median, and by about 0.3 e at most, in perchlorates, where our DFT code's match a calculation with all the electrons."}, "notes": ["A Bader charge is not an oxidation state: in a salt it's usually smaller, and in an alloy it also counts how the atoms share the space.", "Our own script averages the atoms' charges, and gives any maximum of the density on a bond between two like atoms of a non-metal or metalloid to those atoms.", "The remaining notes are on the crystal's structure and ground state.", "In our tests on five chlorides and bromides, the gap in r²SCAN with a U was up to 1.5 eV too narrow.", "r²SCAN+U+rVV10 can choose the wrong magnetic order, or give one to a crystal that really has none."], "structure": {"cell": {"a": 13.16, "b": 3.682, "c": 6.455, "beta": 118.89}, "sites": [["Cd", "2a", 0, 0, 0], ["Co", "2d", 0, 0.5, 0.5], ["Cl", "4i", 0.1176, 0, 0.7665], ["Cl", "4i", 0.3788, 0, 0.6934]], "relaxed_in": "r²SCAN+U+rVV10 (U = 2.3 eV on Co)", "starting_structure": "a calculated one from the Alexandria database"}, "values": {"mean_charges_e": {"Cd": 1.21, "Co": 1.27, "Cl": -0.62}, "mean_basin_volumes_Å3": {"Cd": 15.6, "Co": 10.8, "Cl": 27.6}}, "ground_state": {"method": "r²SCAN+U+rVV10", "program": "our DFT code", "energy_above_hull_meV_per_atom": 16, "magnetic_order": "antiferromagnetic"}, "run_times": {"this_property": ["Our DFT code, r²SCAN+U+rVV10 single point with Bader charges (12 atoms, 180 k-points, spin-polarised): 48 s on 16 vCPUs (Intel Xeon)."]}}